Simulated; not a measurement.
{"material": "amorphous SiO₂/largely crystalline HfO₂ with an oxide layer of 50% Gd and 50% Sc, at 3.6×10¹⁴ cations/cm²", "family": "thinner and thicker dipole layers between amorphous silica and largely crystalline hafnia", "design": {"dopant": "Gd", "codopant": "Sc", "share": 50, "cations": 4}, "added_cations_1e14_per_cm2": {"Gd": 1.81, "Sc": 1.81}, "method": "Learned potentials made this structure. NEP89 quenched the two films, and PET-MAD relaxed them, and then, with every mass set to 25 u, melted the middle of the stack at 5000 K, held it at 3200 K for 4.5 ps, cooled it to 1400 K in 9 ps and then to 100 K, and relaxed it. r²SCAN in VASP at 420 eV (PAW, Γ point, dipole correction) then relaxed it for up to 12 steps, towards 0.12 eV/Å. Atoms tagged 0 stayed where the potentials put them, and those tagged 2 moved as one body. A threshold shift is the vacuum step of a blank, which is the same stack with a layer of HfO₂, less this stack's. The learned potential is poor for open 4f shells, so it melted Y in place of Gd, and only the DFT relaxation tells the two apart. There Gd is trivalent, with its 4f electrons held in the core, so their levels are left out of the gap. Our DFT code has no PAW file of Eu, Gd or Yb with 4f in the core, so VASP calculated these cells. The undoped ones are our DFT code's. The blank's layer has as many cations as this one. What HSE06 adds to the blank is taken from a blank with eight. No cell was tested for whether bonds still join the silica to the hafnia.", "check_against_measurements": "At this dose the method failed its check. With La, Al and Y, mean shifts from the blank were 0.165 V off, where predicting no shift gives 0.166, though the three came out in the measured order. From the stack with no layer, which wasn't the check's zero, they were 0.05 V off. The measured values were interpolated or scaled from other doses, and the other elements and quantities are unchecked at this one. Measured with Gd alone, in other stacks: about −0.35 V from a cap of unknown dose, though +0.11 V without the gate's silicon overlayer (Caraveo-Frescas et al., Applied Physics Letters, 2012). Measured with Sc alone, in other stacks: −0.05 V for a whole film of its oxide, with fixed charge taken out (Adachi et al., ECS Transactions 11(4), 157, 2007).", "limits": "There is no silicon channel, gate metal or fixed charge, and the layer was put at the interface by hand. The potentials have no explicit long-range electrostatics. PET-MAD's energies favour large dipoles more than r²SCAN's do, so it probably exaggerates differences between layers. The slab's free faces can set its gap. The melt's height is fixed by an assumed volume for each oxide, which the added thickness mostly repeats.", "note": "This is one small glass. Its step scatters from glass to glass by 0.6 to 1.2 V, depending on the layer, so only the mean of many is a prediction. A state's shares are of its weight inside VASP's PAW spheres, and another division would give other shares.", "zero_of_the_shifts": "The blank only adds HfO₂ to HfO₂, which should shift nothing, yet its vacuum step lies 0.21 ± 0.05 V from that of the stack with no layer, for an unknown cause. So the zero of these shifts is unsure by about that much, and those from the blank were mostly more negative than the measured ones. This layer's mean shift is negative from the blank and positive from the stack with no layer, so the calculation doesn't show which way it moves a threshold.", "threshold_shift_of_all_cells_V": {"mean": -0.132, "standard_error": 0.083, "cells": 128, "mean_from_the_stack_with_no_layer": 0.081}, "r2SCAN": {"vacuum_step_hafnia_less_silica_eV": -1.268, "slab_gap_eV": 3.879, "highest_filled_state_shares": {"O": 0.97, "Si": 0.01, "Hf": 0.0, "Gd": 0.02, "Sc": 0.0}, "lowest_empty_state_shares": {"O": 0.18, "Si": 0.0, "Hf": 0.81, "Gd": 0.01, "Sc": 0.0}, "threshold_shift_V": -0.113, "largest_force_left_eV_per_angstrom": 0.198, "dopants": {"Gd": {"effective_coordination_number": 4.89, "oxygen_bond_angstrom": 2.295, "share_of_its_oxygens_on_Si": 0.4, "share_of_its_oxygens_on_Hf": 0.6}, "Sc": {"effective_coordination_number": 4.39, "oxygen_bond_angstrom": 2.034, "share_of_its_oxygens_on_Si": 0.5, "share_of_its_oxygens_on_Hf": 0.62}}, "Si_O_Si_bridges": 42, "oxygens_on_one_Si": 12, "O_O_bonds": 0}, "structure_from_the_learned_potentials": {"cell_angstrom": [10.5, 10.5, 28.0], "elements": "O O Si O O O O O O O Si O O O Si Si O O Si Si O O Si Si O O Si O Si Si O Si Si Si Si Si O Si Si O Si O Si O O O O O Si O O O O O O Si O O O O O O O Si O O Si O O O O O Hf O O Hf O O O O O Hf Hf Hf O Hf O O O O Hf O O O Hf O O Hf Hf O O O O O O O Hf O O O Hf Hf Hf O O O O O O O O Hf O O O Hf Hf Hf O Hf O Hf O O Hf O O O O Hf Hf Hf O O Gd O Gd Sc Sc O O O O O", "tags": "0101110100101101000010010111110001110000000001010000111101111101111110002112122122111122222122111122112112122111211221212211211212222112112212211111111111", "positions_angstrom": [[8.918, 8.432, 8.486], [2.482, 9.196, 12.528], [9.775, 1.052, 7.252], [7.802, 10.053, 10.197], [8.738, 4.053, 11.753], [5.691, 0.954, 11.325], [4.837, 8.443, 8.084], [8.696, 3.088, 17.985], [6.283, 1.078, 8.7], [0.777, 1.049, 6.665], [8.292, 7.517, 12.415], [5.702, 6.305, 5.656], [0.139, 9.994, 10.46], [5.055, 6.455, 10.091], [7.134, 6.383, 6.528], [2.978, 10.5, 13.382], [3.78, 4.45, 5.401], [2.109, 9.531, 5.54], [1.842, 8.138, 6.382], [5.511, 2.351, 8.054], [1.837, 0.116, 14.603], [2.535, 3.349, 7.354], [4.111, 5.93, 6.051], [7.902, 3.669, 10.43], [6.579, 3.515, 7.832], [4.417, 10.222, 14.212], [0.482, 1.091, 10.074], [2.445, 6.792, 11.184], [0.659, 9.608, 15.22], [9.176, 9.209, 9.983], [4.159, 5.885, 7.675], [8.142, 3.76, 7.554], [2.794, 3.078, 8.924], [1.736, 4.0, 13.884], [2.116, 5.197, 11.18], [10.279, 3.61, 11.866], [8.94, 2.442, 6.953], [2.239, 0.499, 6.238], [9.228, 8.556, 6.896], [8.087, 7.658, 6.126], [5.133, 6.892, 8.519], [8.111, 5.044, 6.528], [3.501, 2.99, 6.09], [4.367, 2.756, 9.123], [4.866, 2.257, 6.58], [3.02, 1.341, 12.553], [2.849, 6.98, 5.733], [6.418, 4.302, 10.561], [3.508, 9.333, 8.414], [3.264, 0.193, 7.519], [6.653, 6.576, 8.07], [2.259, 8.384, 7.95], [9.095, 8.114, 11.155], [0.537, 4.883, 11.185], [0.29, 3.434, 13.378], [3.226, 8.25, 11.408], [0.204, 7.961, 6.438], [2.66, 4.404, 9.864], [7.839, 2.084, 10.47], [7.397, 8.555, 13.399], [4.622, 7.922, 12.152], [5.236, 5.006, 12.624], [8.663, 4.085, 9.064], [6.842, 0.843, 10.232], [3.376, 9.205, 10.054], [0.029, 2.156, 11.19], [5.897, 5.691, 11.302], [1.872, 1.809, 9.481], [7.408, 0.969, 15.179], [9.102, 10.183, 6.643], [2.8, 1.732, 5.307], [9.939, 0.973, 8.872], [10.351, 8.142, 22.266], [10.301, 2.22, 15.966], [8.582, 0.178, 19.113], [6.85, 2.895, 22.268], [1.447, 5.392, 14.584], [1.604, 4.188, 22.64], [3.351, 1.419, 20.879], [6.67, 7.703, 18.268], [10.349, 9.394, 20.682], [3.351, 2.893, 22.266], [3.416, 9.977, 18.384], [10.325, 6.469, 14.944], [6.804, 5.443, 17.019], [8.367, 2.535, 15.956], [8.601, 1.749, 22.693], [3.351, 6.67, 20.881], [6.852, 6.669, 20.88], [8.599, 9.438, 22.64], [8.601, 5.557, 21.168], [8.56, 9.232, 17.216], [10.352, 6.672, 20.877], [1.6, 1.747, 22.691], [1.659, 1.746, 16.264], [6.05, 9.879, 16.57], [6.255, 2.662, 17.04], [10.245, 9.624, 18.505], [3.351, 8.143, 22.267], [5.1, 1.747, 22.692], [1.595, 0.009, 19.068], [0.777, 10.233, 16.749], [10.35, 1.421, 20.88], [9.411, 6.699, 13.229], [3.754, 8.184, 17.759], [5.101, 6.997, 22.692], [5.388, 1.159, 15.733], [6.85, 9.393, 20.684], [10.35, 4.144, 20.686], [2.658, 4.294, 12.498], [8.513, 6.982, 17.538], [6.89, 9.681, 18.421], [6.852, 8.142, 22.267], [1.644, 3.068, 17.881], [7.932, 4.016, 14.853], [5.096, 4.188, 22.641], [8.597, 4.189, 22.642], [1.569, 5.403, 19.019], [6.851, 1.42, 20.88], [5.08, 5.142, 19.019], [8.603, 6.997, 22.693], [5.101, 0.307, 21.167], [10.0, 5.458, 16.824], [9.761, 9.929, 14.548], [3.35, 4.143, 20.682], [3.123, 4.376, 18.484], [6.903, 4.087, 18.452], [1.599, 0.308, 21.165], [5.23, 2.624, 14.335], [5.1, 5.558, 21.168], [5.1, 9.437, 22.641], [8.599, 0.308, 21.167], [6.85, 4.142, 20.684], [3.804, 5.188, 16.84], [5.042, 6.75, 17.219], [1.599, 9.438, 22.638], [0.967, 8.044, 15.251], [8.569, 5.382, 19.041], [3.351, 9.392, 20.683], [10.351, 2.893, 22.268], [10.325, 4.3, 18.372], [1.6, 5.558, 21.168], [1.599, 6.997, 22.692], [5.163, 0.147, 19.06], [5.943, 4.7, 14.792], [5.332, 6.987, 15.252], [4.656, 2.639, 12.197], [8.047, 9.423, 15.241], [5.39, 8.41, 13.816], [3.555, 0.913, 16.879], [2.415, 2.948, 14.902], [7.148, 6.558, 11.789], [8.546, 7.32, 15.616], [10.148, 7.716, 18.428]]}, "structure_after_r2SCAN": {"cell_angstrom": [10.5, 10.5, 28.0], "elements": "O O Si O O O O O O O Si O O O Si Si O O Si Si O O Si Si O O Si O Si Si O Si Si Si Si Si O Si Si O Si O Si O O O O O Si O O O O O O Si O O O O O O O Si O O Si O O O O O Hf O O Hf O O O O O Hf Hf Hf O Hf O O O O Hf O O O Hf O O Hf Hf O O O O O O O Hf O O O Hf Hf Hf O O O O O O O O Hf O O O Hf Hf Hf O Hf O Hf O O Hf O O O O Hf Hf Hf O O Gd O Gd Sc Sc O O O O O", "tags": "0101110100101101000010010111110001110000000001010000111101111101111110002112122122111122222122111122112112122111211221212211211212222112112212211111111111", "positions_angstrom": [[8.918, 8.432, 8.486], [2.519, 9.351, 12.479], [9.775, 1.052, 7.252], [7.868, 10.092, 10.188], [8.76, 4.105, 11.735], [5.694, 0.89, 11.32], [4.837, 8.443, 8.084], [8.624, 3.448, 17.851], [6.283, 1.078, 8.7], [0.777, 1.049, 6.665], [8.317, 7.574, 12.318], [5.702, 6.305, 5.656], [0.203, 10.029, 10.444], [5.014, 6.464, 10.071], [7.134, 6.383, 6.528], [2.989, 10.739, 13.214], [3.78, 4.45, 5.401], [2.109, 9.531, 5.54], [1.842, 8.138, 6.382], [5.511, 2.351, 8.054], [1.851, 0.438, 14.411], [2.535, 3.349, 7.354], [4.111, 5.93, 6.051], [7.901, 3.704, 10.44], [6.579, 3.515, 7.832], [4.424, 10.512, 14.049], [0.496, 1.13, 10.072], [2.43, 6.903, 11.12], [0.654, 9.93, 14.949], [9.236, 9.246, 9.954], [4.159, 5.885, 7.675], [8.142, 3.76, 7.554], [2.794, 3.078, 8.924], [1.778, 4.211, 13.802], [2.123, 5.299, 11.092], [10.31, 3.692, 11.817], [8.94, 2.442, 6.953], [2.239, 0.499, 6.238], [9.228, 8.556, 6.896], [8.087, 7.658, 6.126], [5.133, 6.892, 8.519], [8.111, 5.044, 6.528], [3.501, 2.99, 6.09], [4.367, 2.756, 9.123], [4.866, 2.257, 6.58], [2.994, 1.526, 12.301], [2.849, 6.98, 5.733], [6.414, 4.344, 10.581], [3.508, 9.333, 8.414], [3.264, 0.193, 7.519], [6.653, 6.576, 8.07], [2.259, 8.384, 7.95], [9.207, 8.151, 11.116], [0.548, 4.949, 11.081], [0.348, 3.577, 13.326], [3.218, 8.35, 11.378], [0.204, 7.961, 6.438], [2.688, 4.439, 9.823], [7.783, 2.126, 10.504], [7.442, 8.672, 13.238], [4.639, 8.031, 12.072], [5.235, 5.18, 12.598], [8.663, 4.085, 9.064], [6.854, 0.836, 10.234], [3.364, 9.295, 10.032], [0.031, 2.22, 11.162], [5.908, 5.783, 11.27], [1.871, 1.828, 9.458], [7.418, 1.248, 15.065], [9.102, 10.183, 6.643], [2.8, 1.732, 5.307], [9.939, 0.973, 8.872], [10.356, 8.563, 21.969], [10.333, 2.731, 16.088], [8.574, 0.577, 18.831], [6.855, 3.315, 21.972], [1.504, 5.631, 14.461], [1.608, 4.608, 22.343], [3.355, 1.84, 20.582], [6.72, 8.052, 18.05], [10.354, 9.814, 20.386], [3.355, 3.314, 21.97], [3.428, 10.276, 18.196], [10.397, 6.732, 14.793], [6.859, 5.824, 16.816], [8.34, 2.825, 15.839], [8.606, 2.169, 22.396], [3.355, 7.091, 20.584], [6.856, 7.09, 20.583], [8.604, 9.858, 22.344], [8.606, 5.978, 20.871], [8.557, 9.584, 16.995], [10.356, 7.092, 20.58], [1.604, 2.167, 22.394], [1.665, 2.011, 16.182], [6.024, 10.098, 16.329], [6.234, 3.035, 16.81], [10.232, 9.998, 18.241], [3.356, 8.564, 21.971], [5.105, 2.168, 22.395], [1.596, 0.418, 18.765], [0.699, 10.569, 16.481], [10.355, 1.841, 20.583], [9.376, 6.691, 13.145], [3.777, 8.48, 17.61], [5.106, 7.418, 22.396], [5.375, 1.402, 15.56], [6.854, 9.813, 20.387], [10.354, 4.565, 20.389], [2.683, 4.46, 12.421], [8.558, 7.317, 17.329], [6.901, 10.017, 18.17], [6.857, 8.563, 21.97], [1.757, 3.397, 17.743], [7.86, 4.246, 14.726], [5.101, 4.609, 22.344], [8.602, 4.61, 22.346], [1.56, 5.77, 18.728], [6.856, 1.841, 20.584], [5.09, 5.603, 18.775], [8.608, 7.417, 22.396], [5.105, 0.728, 20.871], [10.024, 5.763, 16.613], [9.776, 10.289, 14.248], [3.355, 4.564, 20.386], [3.142, 4.783, 18.233], [6.92, 4.482, 18.235], [1.604, 0.728, 20.868], [5.194, 2.785, 14.148], [5.105, 5.978, 20.871], [5.104, 9.858, 22.344], [8.604, 0.729, 20.871], [6.855, 4.563, 20.388], [3.959, 5.45, 16.57], [5.102, 7.115, 17.034], [1.603, 9.858, 22.342], [0.976, 8.368, 14.98], [8.611, 5.75, 18.787], [3.355, 9.812, 20.386], [10.355, 3.314, 21.972], [10.363, 4.53, 18.081], [1.604, 5.978, 20.871], [1.604, 7.418, 22.396], [5.178, 0.512, 18.787], [5.791, 4.892, 14.79], [5.373, 7.311, 15.091], [4.72, 2.766, 12.004], [8.103, 9.706, 15.011], [5.421, 8.694, 13.676], [3.558, 1.183, 16.685], [2.46, 3.184, 14.836], [7.183, 6.673, 11.603], [8.68, 7.685, 15.427], [10.184, 8.098, 18.171]]}, "run_times": ["melt and quench of 2 cells with the learned potential PET-MAD, 64 runs (154 atoms): 2,725 to 5,747 s each on 4 vCPUs (AMD EPYC, Intel Xeon).", "r²SCAN relaxation in VASP, 128 runs (154 atoms): 889 to 4,118 s each on 16 vCPUs (AMD EPYC, Intel Xeon).", "HSE06 single point in VASP, 4 runs (154 atoms): 1,072 to 1,148 s each on 16 vCPUs (AMD EPYC, Intel Xeon)."]}